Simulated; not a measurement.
{"formula": "KAg2SbS4", "space_group": "I-42m", "property": "the gap in a hybrid whose exact exchange follows the crystal's screening at every distance", "method": {"name": "a range-separated dielectric-dependent hybrid, starting from the crystal as relaxed in r²SCAN+rVV10", "program": "dft", "run_in": "DD-RSH-CAM with spin–orbit coupling", "in_general": "DD-RSH-CAM (Chen et al., 2018, Phys. Rev. Materials 2, 073803) has full exact exchange at short range, and at long range a share 1/ε∞, by r²SCAN. Elements beyond Ni bring spin–orbit coupling, except beside some lanthanides. Zero-point motion is omitted. On 37 semiconductors without O or Cu, at measured cells, its mean error was 0.16 eV, and plain HSE06's 0.22. Many oxides' gaps are 0.5 to 1 eV too wide. The DFT code gives the permittivity, the screening and the levels. Our own scripts fit the range, and find the band edges, taking levels between the k-mesh's points from a like hybrid of shorter range."}, "values": {"band_gap_by_DD-RSH-CAM_in_eV": 1.87, "excess_of_the_least_direct_gap_over_the_band_gap_by_DD-RSH-CAM_in_eV": 0.83, "electronic_permittivity_by_r²SCAN": 6.06, "inverse_range_of_the_screening_in_Å⁻¹": 1.23}, "structure": {"cell": {"a": 6.865, "c": 8.349}, "sites": [["K", "2a", 0, 0, 0], ["Ag", "4d", 0, 0.5, 0.25], ["Sb", "2b", 0, 0, 0.5], ["S", "8i", 0.1996, 0.1996, 0.3409]], "relaxed_in": "r²SCAN+rVV10", "starting_structure": "a measured one from the Crystallography Open Database"}, "notes_on_the_results": {"notes": ["The DFT code calculated the crystal as relaxed in r²SCAN+rVV10, with no atom moved, and made its orbitals self-consistent in the dielectric-dependent hybrid DD-RSH-CAM. Here its share of exact exchange falls from 100% at short range to 16.5% at long range, and the rest is PBE's. The share is half way down when two electrons are 0.39 Å apart.", "The share at long range is the inverse of the electronic permittivity, which by perturbation theory in r²SCAN is 6.06, the mean of the principal values 5.24, 6.48 and 6.48.", "The inverse range, μ = 1.23 Å⁻¹, is fitted to the screening, as calculated at 836 wavevectors in the random-phase approximation on r²SCAN's bands.", "Band gap in DD-RSH-CAM, with spin–orbit coupling: 1.87 eV, indirect, from the zone-boundary point k = (0, 0, 1) to Γ. The least direct gap is 2.70 eV, at the zone-boundary point k = (0, 0, 1). Without the coupling the band gap is the same. Here k is in the reciprocal axes of the conventional cell."]}, "run_times": {"this_calculation": ["r²SCAN DFPT permittivity and Born charges with their ground state (8 atoms, 5×5×5 k-mesh, 5×5×5 k-mesh for the density and further k-points of its own for the field's response): 24 s on 16 vCPUs (AMD EPYC).", "RPA@r²SCAN dielectric matrix at one q-point with its ground state (8 atoms, 4 k-points, 821 empty bands, 150 eV screening cutoff): 10 s on 16 vCPUs (AMD EPYC).", "DD-RSH-CAM single point (8 atoms, 5×5×5 k-mesh): 33 s on 16 vCPUs (AMD EPYC).", "DD-RSH-CAM's screened stand-in single point with band energies (8 atoms, 5×5×5 k-mesh, bands at 2 k-points): 2.9 min on 16 vCPUs (Intel Xeon).", "r²SCAN+SOC single point with band energies (8 atoms, 75 k-points, with a search for the band edges over many further k-points): 12 s on 16 vCPUs (AMD EPYC).", "DD-RSH-CAM+SOC single point (8 atoms, 5×5×5 k-mesh): 16 min on 16 vCPUs (Intel Xeon).", "DD-RSH-CAM's screened stand-in+SOC single point with band energies (8 atoms, 5×5×5 k-mesh, bands at 1 k-point): 4.2 min on 32 vCPUs (AMD EPYC).", "Together these used 7.6 vCPU-hours."]}}